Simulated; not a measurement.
{"formula": "La2GeI2", "space_group": "P-3m1", "property": "dielectric response", "method": {"name": "r²SCAN perturbation theory for the field, and r²SCAN+rVV10 finite displacements for the vibrations, at 0 K", "program": "dft", "known_error": "In our tests against measurements, in r²SCAN, electronic permittivities of main-group and closed-shell compounds were typically 4% too high (65 crystals), and static ones from 20 to 40 were 16% off (20, mostly measured at room temperature)."}, "notes": ["In our tests on crystals that have gaps under 1.5 eV and no Pb or Bi, the electronic permittivity was up to 40% off.", "The indices and the reflectance, at normal incidence, hold well below the gap and above the vibrations, and the polarisability is by Clausius and Mossotti's relation. A single permittivity is a mean over directions, and the single index and the reflectance follow from the mean electronic permittivity. The principal indices are listed lowest first, and the birefringence is their spread.", "Tensors have x along a and y in the plane of a and b, and a Born tensor is that of the atom at its site's listed position, with a row for each direction of the field.", "The listed frequencies are harmonic, at Γ and transverse, with each degenerate set given once. Stability away from Γ wasn't calculated.", "The values leave out spin–orbit coupling."], "caution": "Some of these results are doubtful; see the notes after them.", "values": {"static_permittivity": 25.7, "electronic_permittivity": 10.5, "ionic_permittivity": 15.2, "refractive_index": 3.24, "principal_refractive_indices": [2.331, 3.608, 3.608], "birefringence": 1.277, "reflectance_below_the_gap": 0.279, "electronic_polarisability_Å3_per_formula_unit": 34.2, "static_permittivity_tensor": [[35.2, 0, 0], [0, 35.2, 0], [0, 0, 6.78]], "electronic_permittivity_tensor": [[13.0, 0, 0], [0, 13.0, 0], [0, 0, 5.43]], "born_charges_e": [{"site": "La", "mean": 4.02, "tensor": [[5.02, 0, 0], [0, 5.02, 0], [0, 0, 2.03]]}, {"site": "Ge", "mean": -4.92, "tensor": [[-6.46, 0, 0], [0, -6.46, 0], [0, 0, -1.84]]}, {"site": "I", "mean": -1.56, "tensor": [[-1.79, 0, 0], [0, -1.79, 0], [0, 0, -1.11]]}], "infrared_active_frequencies_cm-1": [78, 111, 120, 181], "permittivity_that_each_adds": [4.8, 0.18, 9.96, 0.27], "other_optical_frequencies_cm-1": [54, 79, 98, 161], "highest_polar_longitudinal_frequency_cm-1": 194}, "structure": {"cell": {"a": 4.471, "c": 10.877}, "sites": [["La", "2d", "1/3", "2/3", 0.1544], ["Ge", "1a", 0, 0, 0], ["I", "2d", "1/3", "2/3", 0.6564]], "relaxed_in": "r²SCAN+rVV10", "starting_structure": "a measured one from the Crystallography Open Database"}, "ground_state": {"method": "r²SCAN+rVV10", "program": "dft", "energy_above_hull_meV_per_atom": 0, "magnetic_order": "none"}, "notes_on_the_results": {"notes": ["The least direct gap is only 0.57 eV in r²SCAN+rVV10, whose gaps are usually too narrow, so the electronic permittivity and the figures that grow with it may be too large. In our tests r²SCAN's ε∞ was 7% above measurement in GaAs, but 29% in Cu₂O, whose band edge has d states.", "Of the 15.2 that the ions add to the mean permittivity, 9.96 comes from the vibration at 120 cm⁻¹ (kinetic energy 85% Ge and 15% La) and 4.80 from that at 78 cm⁻¹ (57% I and 40% La). The polar vibrations' mean frequency, weighted by what each adds and taken over inverse squares, is 100 cm⁻¹.", "The lowest optical vibration's kinetic energy is 82% I and 18% La, and the highest one's 75% Ge and 24% La.", "The structure's symmetry forbids piezoelectricity.", "The remaining notes are on the crystal's structure and ground state.", "At its size, the gap in r²SCAN+rVV10 is typically 20 to 40% too narrow, by our tests, and can be under half the real one."]}, "run_times": {"this_property": ["r²SCAN+rVV10 finite-difference Γ-point phonons with their ground state (5 atoms, 243 k-points): 20 s on 16 vCPUs (AMD EPYC).", "r²SCAN DFPT permittivity and Born charges with their ground state (5 atoms, 243 k-points, further k-points of its own for the field's response): 35 s on 16 vCPUs (AMD EPYC).", "Together these used 15 vCPU-minutes."]}}